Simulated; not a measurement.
{"formula": "GeTe", "space_group": "R3m", "property": "point defect", "of": {"defect": "interstitial Te"}, "method": {"name": "r²SCAN+rVV10 supercell at one k-point, searched from several starting structures in PBEsol, corrected for its size, and set against HSE06's band edges, with the energies of the states that are stable or nearly so from a larger supercell of 100 atoms", "program": "VASP 6.6.1, with our DFT code for the band edges and the permittivity, and pydefect 0.10.1 for the correction", "known_error": "This sort of defect wasn't checked systematically, but donors' levels deeper than 0.1 eV were 0.4 eV from measured ones on average, and anion vacancies' 0.6 eV; formation energies were 0.5 eV off for Schottky and Frenkel pairs, nearly all in halides, and a like calculation of neutral oxygen vacancies was 0.8 eV off; those tests had no larger supercell."}, "notes": ["Charges from 0 to −2 were calculated, in a supercell of 50 atoms whose images lie 10.8 Å apart. There, at one mean-value k-point, away from Γ, VASP relaxed nine defect structures with PBEsol, and then, with r²SCAN+rVV10, the best at each charge that the defect held. A relaxation stops, often at its first step in the second functional, once it is predicted to gain under 4 meV more in the first or 8 meV in the second, and that gain is counted. One that runs out of steps may have up to 50 meV left. The size correction (after Kumagai and Oba) uses a static permittivity of 39 to 104 by axis.", "The remaining notes are on the crystal's structure and ground state.", "A real form can lie above another if it is made at high pressure or temperature. DFT can also misrank two forms, as r²SCAN puts rutile above anatase, and hcp Co above bcc.", "Without spin–orbit coupling, a narrow gap in r²SCAN+rVV10 of a compound of Sb, Te, Hg or Tl can be too wide as well as too narrow."], "caution": "Some of these results are doubtful; see the notes after them.", "structure": {"cell": {"a": 4.172, "c": 10.81}, "sites": [["Ge", "3a", 0, 0, 0], ["Te", "3a", 0, 0, 0.4677]], "relaxed_in": "r²SCAN+rVV10", "starting_structure": "a calculated one from the Materials Project"}, "values": {"host_band_gap_eV": 0.73, "stable_charges": null, "transition_levels": null, "formation_energy_with_fermi_level_at_valence_band_top_eV": {"0": 2.92, "-1": 4.04}, "formation_energy_with_fermi_level_in_mid_gap_eV": 2.92, "growth_for_these_energies": {"favours_the_defect": "most", "chemical_potentials_from_elements_at_0_K_eV": {"Te": 0.0}, "in_equilibrium_with": ["elemental Te"]}, "opposite_growth": {"chemical_potentials_from_elements_at_0_K_eV": {"Te": -0.09}, "in_equilibrium_with": ["elemental Ge"], "adds_to_formation_energy_eV": 0.09}}, "ground_state": {"method": "r²SCAN+rVV10", "program": "our DFT code", "energy_above_hull_meV_per_atom": 24, "magnetic_order": "none"}, "notes_on_the_results": {"notes": ["Aligned by the mean electrostatic potential, HSE06's valence-band top lies 0.09 eV below r²SCAN+rVV10's, and its conduction-band bottom 0.12 eV above r²SCAN+rVV10's, whose gap is 0.52 eV with the supercell's settings. These values leave out spin–orbit coupling, which narrows the ground state's gap by 0.08 eV. Unless it is said below, a deep level stays put while those edges move, so its depth changes by that edge's shift.", "With r²SCAN+rVV10, VASP also relaxed the states that are stable or nearly so in a larger supercell, of 100 atoms whose images lie 14.0 Å apart, and corrected them likewise. That changed their energies by −0.13 eV at 0, +0.08 eV at −1 and +0.15 eV at −2. The results include those changes, while the structures and any other state's energy are the first cell's. Counting from the valence-band top, the first cell alone gave (0/−2) at 0.68 eV. A still larger cell might move the formation energy by up to as much again, either way.", "The defect is neutral at every Fermi level, with no level in the gap. It isn't known whether the defect can turn negative.", "At a charge of 0, it has 1 Te at 2.64 Å and 3 Ge at 2.75 to 2.81 Å, and one Te atom has moved 1.2 Å away from it.", "At a charge of −2 it or the atoms near it can rearrange, but the best such structure that was found misses being stable by 0.20 eV where it comes nearest: it has 4 Ge at 2.74 to 2.87 Å and 4 Te at 3.07 to 3.17 Å.", "No run was made at a positive charge, since the search stops where PBEsol shows no level of the defect's own for more holes, so such a state isn't ruled out.", "A separate search, for the crystal's doping limits, found this defect lower in the first supercell, with a formation energy at the valence-band top of 4.24 eV at a charge of −2. So which charges are stable isn't settled, nor is any level or energy that this undercuts.", "These numbers aren't settled, and are only for information. The charges that came out stable are 0. With the Fermi level at the valence-band top, the formation energy came out at 4.57 eV at a charge of −2.", "At a charge of −1, where it isn't stable, the last carriers may be the band's own, which only so small a cell holds near the defect. Only the nearest neighbours are listed, so longer bonds may be left out.", "The remaining notes are on the crystal's structure and ground state.", "The crystal lies 24 meV per atom above another structure of this formula, one from Alexandria in space group R-3m, whose strongest bonds, judged by their lengths, form layers."]}, "run_times": {"this_property": ["Our DFT code, r²SCAN single point, 2 runs (2 atoms): 4 s (9×9×9 k-mesh) and 7 s (196 k-points) on 4 vCPUs (Intel Xeon).", "Our DFT code, r²SCAN single point with band energies, 4 runs (2 atoms): from 4 s (432 k-points, bands at 45 k-points) to 12 s (432 k-points, bands at 249 k-points) on 4 vCPUs, summing to 24 s.", "Our DFT code, HSE06 single point with band energies (2 atoms, 7×7×7 k-mesh, bands at 8 k-points): 24 s on 16 vCPUs (AMD EPYC).", "Our DFT code, r²SCAN DFPT Γ-point phonons, permittivity and Born charges with their ground state (2 atoms, 9×9×9 k-mesh, 18×18×18 k-mesh for the density and further k-points of its own for the field's response): 2.0 min on 4 vCPUs (AMD EPYC).", "pydefect, finite-size charge corrections, 8 runs: 2 to 3 s each on 4 vCPUs, summing to 19 s.", "Its runs, timed or not, include those on the perfect crystal, and any on an element, but not those behind its hull of competing phases."]}}